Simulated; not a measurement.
{"formula": "CrRu5Ga4", "space_group": "P4/mmm", "property": "Mössbauer parameters", "of": {"nucleus": "99Ru"}, "method": {"name": "r²SCAN", "program": "dft", "known_error": "In our tests its isomer shifts missed 11 measured ones by 0.06 mm/s on average, of a range of 1.9."}, "notes": ["The parameters are for atoms at rest. Velocities are for the γ ray of 89.4 keV. The coupling is eQVzz, for the excited level's tabulated quadrupole moment Q of +231 mb (Stone, IAEA, INDC(NDS)-0833, 2021). A site's number counts its element's sites in the structure's order.", "The hyperfine field rests on the calculated magnetic order, leaves out its orbital and dipolar parts, which can be as large, and isn't given as a value. In our tests on two oxides, with parallel spins, it was 0.9 and 2.9 times the measured one.", "The isomer shift is against Ru metal, from the density at the nucleus by a straight line that is fitted to the measured shifts of 11 sites. Four of those are complex ions, which we calculated in salts of our own choice. We haven't compared this nucleus's calculated couplings with measured ones.", "The gradients are those of the magnetic state, whose order, uneven filling of the orbitals or slight distortion can give a site a gradient or an asymmetry that the structure's symmetry forbids.", "The remaining notes are on the crystal's structure and ground state.", "r²SCAN puts the magnetic metals Cr, Fe and Co too low in energy beside many of their compounds, so one that has been made can seem unstable, most of all where that element is among its competing phases.", "r²SCAN can give a metal moments that are too large, or that the real one lacks, and can choose the wrong order."], "caution": "Some of these results are doubtful; see the notes after them.", "structure": {"cell": {"a": 2.985, "c": 15.029}, "sites": [["Cr", "1a", 0, 0, 0], ["Ru", "1d", 0.5, 0.5, 0.5], ["Ru", "2h", 0.5, 0.5, 0.0984], ["Ru", "2h", 0.5, 0.5, 0.2982], ["Ga", "2g", 0, 0, 0.2004], ["Ga", "2g", 0, 0, 0.3997]], "relaxed_in": "r²SCAN", "starting_structure": "a calculated one from the Alexandria database"}, "values": {"sites": {"Ru1": {"isomer_shift_mm_per_s": -0.58, "quadrupole_coupling_mm_per_s": null, "contact_hyperfine_field_T": null}, "Ru2": {"isomer_shift_mm_per_s": -0.27, "quadrupole_coupling_mm_per_s": -0.12, "Vzz_1e21_V_per_m2": -1.49, "asymmetry": 0, "Vzz_axis": "along c", "contact_hyperfine_field_T": null}, "Ru3": {"isomer_shift_mm_per_s": -0.58, "quadrupole_coupling_mm_per_s": 0.04, "Vzz_1e21_V_per_m2": 0.49, "asymmetry": 0, "Vzz_axis": "along c", "contact_hyperfine_field_T": null}}, "mean_isomer_shift_mm_per_s": -0.46}, "ground_state": {"method": "r²SCAN", "program": "dft", "energy_above_hull_meV_per_atom": 23, "magnetic_order": "antiferromagnetic"}, "notes_on_the_results": {"notes": ["At Ru1 the quadrupole coupling comes out as 0.01 mm/s in size. That isn't given as a value, since a coarser mesh of k-points changes it by 0.03 mm/s.", "At Ru1 the calculation gives a contact hyperfine field of zero.", "At Ru2, a coarser mesh of k-points changes the quadrupole coupling by 0.01 mm/s.", "At Ru2 the calculation gives a contact hyperfine field of size 4.9 T.", "At Ru3, a coarser mesh of k-points changes the quadrupole coupling by 0.01 mm/s.", "At Ru3 the calculation gives a contact hyperfine field of size 1.5 T.", "By Löwdin's projections, Ru2's d orbitals hold 7.40 electrons, and dxy + dx²−y² − (dxz + dyz)/2 − dz² is −0.01, with z along the axis of Vzz; Ru3's d orbitals hold 7.53 electrons, and dxy + dx²−y² − (dxz + dyz)/2 − dz² is 0.00, with z along the axis of Vzz. These counts move charge from anions to cations, so they compare only between sites with like neighbours, and to about 0.03 electron. A positive imbalance makes Vzz more positive, but uneven p orbitals, which aren't counted, often outweigh it."]}, "run_times": {"this_property": ["r²SCAN single point with electric field gradients, 2 runs (20 atoms, spin-polarised): 2.0 min (324 k-points) and 2.1 min (900 k-points) on 16 vCPUs (AMD EPYC).", "r²SCAN single point (20 atoms, 338 k-points, spin-polarised): 1.7 min on 16 vCPUs (AMD EPYC).", "Together these used 93 vCPU-minutes."]}}